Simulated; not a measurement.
{"formula": "MnSnO3", "space_group": "C2/c", "property": "relaxed structure and formation energy", "method": {"name": "r²SCAN+U (U = 1.7 eV on Mn)", "program": "dft", "known_error": "On oxides and halides with a U in our tests, it missed measured formation enthalpies by 0.03 eV per atom and volumes by 1% on average. Its competing phases and elements may have used any of our builds. Put on one zero, their energies agreed within 0.13 meV per atom in nine of ten, but about one magnetic run in fifty ended in another state."}, "notes": ["A learned potential took the relaxation's first steps, and DFT finished it. No distortion of lower symmetry was looked for, except any that an order of spins or orbitals brings, so the crystal may be unstable against one.", "The values with spin–orbit coupling rest on a further run, with no atom moved and the spins started along c. All the others leave it out.", "The hull is built from a list of measured and predicted phases of these elements, in the same method. Most of those were relaxed by a learned potential and then loosely by DFT, which in a few left the potential's cell as it was.", "The energies of the metals with a U, and of O₂, F₂ and Cl₂, each have a shift that is fitted to measured formation enthalpies.", "A label such as Mn1 counts that element's sites, in the structure's order.", "The formation energy is relative to Mn's fitted energy, grey Sn and O₂'s fitted energy.", "In our tests on oxides of divalent Mn or Ni, the gap in r²SCAN with a U was mostly too narrow, by up to 1.8 eV.", "r²SCAN+U can choose the wrong magnetic order, or give one to a crystal that really has none."], "values": {"formation_energy_eV_per_atom": -1.906, "energy_above_hull_meV_per_atom": 77, "band_gap_eV": 1.5, "gap_is_direct": false, "least_direct_gap_eV": 1.65, "density_g_per_cm3": 5.56, "volume_Å3_per_atom": 13.24, "magnetic_order": "antiferromagnetic", "kind_of_order_is_decided_in_this_method": true, "net_moment_μB_per_formula_unit": 0.0, "formation_energy_with_spin_orbit_eV_per_atom": -1.901, "band_gap_with_spin_orbit_eV": 1.5, "dimensions_of_bonding": 3, "is_polar": false, "nearest_neighbours_Å": {"Sn–O": 1.99, "Mn–O": 2.06}, "neighbours": {"Mn1": "6 O (2 at 2.12, 2 at 2.25 and 2 at 2.37 Å) [MnO₆ octahedron, uneven bonds, angles 81 to 112°]", "Mn2": "6 O (2 at 2.06, 2 at 2.13 and 2 at 2.60 Å) [MnO₆ octahedron, uneven bonds, angles 73 to 117°]", "Sn": "6 O at 1.99 to 2.14 Å [SnO₆ octahedron, angles 81 to 108°]", "O1": "2 Sn at 2.12 and 2.14 Å and 3 Mn (1 at 2.25, 1 at 2.37 and 1 at 2.60 Å)", "O2": "2 Sn at 2.10 and 2.11 Å and 2 Mn at 2.12 and 2.13 Å", "O3": "2 Sn at 1.99 and 2.04 Å and 1 Mn at 2.06 Å"}, "shortest_distances_of_other_pairs_Å": {"Sn–Sn": 3.14, "Mn–Sn": 3.15, "Mn–Mn": 3.23}, "lowest_mixture_of_other_formulas": [{"formula": "Mn2SnO4", "space_group": "Imma", "share_of_atoms": 0.7, "formation_energy_eV_per_atom": -1.989, "structure_is_from": "the Materials Project"}, {"formula": "SnO2", "space_group": "P4_2/mnm", "share_of_atoms": 0.3, "formation_energy_eV_per_atom": -1.968, "structure_is_from": "the Materials Project"}], "energy_above_that_mixture_meV_per_atom": 77}, "measured": ["Measured on MnSnO3 (R-3): volume 12.02 Å³/atom (diffraction)."], "structure": {"cell": {"a": 10.387, "b": 9.242, "c": 5.554, "beta": 96.57}, "sites": [["Mn", "4e", 0, 0.112, 0.25], ["Mn", "4e", 0, 0.7099, 0.25], ["Sn", "8f", 0.2493, 0.4209, 0.0459], ["O", "8f", 0.1263, 0.064, 0.6249], ["O", "8f", 0.1275, 0.2395, 0.0669], ["O", "8f", 0.1461, 0.4364, 0.7123]], "relaxed_in": "r²SCAN+U (U = 1.7 eV on Mn)", "before_relaxation": {"source": "a calculated one from the Alexandria database", "space_group": "C2/c", "cell": {"a": 10.496, "b": 9.345, "c": 5.662, "beta": 96.12}, "sites": [["Mn", "4e", 0, 0.1084, 0.25], ["Mn", "4e", 0, 0.7113, 0.25], ["Sn", "8f", 0.2491, 0.4211, 0.0466], ["O", "8f", 0.1254, 0.0654, 0.6253], ["O", "8f", 0.1264, 0.2388, 0.0663], ["O", "8f", 0.1463, 0.4372, 0.7166]]}}, "notes_on_the_results": {"notes": ["Through its 6 O, Mn1 shares edges with 5 Mn and 4 Sn, and corners with 4 Sn. Through its 6 O, Mn2 shares edges with 3 Mn and 4 Sn, and corners with 4 Sn. Through its 6 O, Sn shares edges with 4 Mn and 3 Sn, and corners with 4 Mn.", "Another structure of this formula, a measured one (COD 1004021) in space group R-3, lies 75 meV per atom below the crystal. That structure has a formation energy of −1.981 eV per atom and 12.1 Å³ per atom, and is listed with 10 atoms in its primitive cell. On its own mesh of k-points, that structure's gap is 1.5 eV in r²SCAN+U (a full calculation may find another magnetic order, and a gap that differs by about 1 eV).", "Occupations of the d shells' natural orbitals, out of 1 for each spin, with U = 1.7 eV on Mn: Mn1, majority 1.00 × 3, 0.99 × 2 and minority 0.10, 0.07, 0.03 × 2, 0.02; Mn2, majority 1.00 × 2, 0.99 × 2, 0.98 and minority 0.09, 0.08, 0.04, 0.03 × 2.", "The band gap is indirect, from a point near k = (0.65, 0, 0.29) to Γ. The least direct gap lies at Γ. Here k is in the reciprocal axes of the conventional cell."]}, "run_times": {"relaxation_and_ground_state": ["The learned potential PET-OMat, first guess at the structure, which DFT may not use (20 atoms): 10 s on 4 vCPUs (AMD EPYC).", "r²SCAN+U single point, 10 runs (20 atoms, spin-polarised): from 16 s (32 k-points, light settings) to 37 s (30 k-points, light settings) on 4 vCPUs (Intel Xeon), summing to 4.5 min.", "r²SCAN+U single point, 19 runs (spin-polarised): from 10 s (40 atoms, 16 k-points, light settings) to 72 s (20 atoms, 147 k-points) on 16 vCPUs (Intel Xeon), summing to 5.7 min.", "r²SCAN+U relaxation, 3 runs (20 atoms, spin-polarised, 6 steps): from 15 s (30 k-points) to 30 s (32 k-points) on 16 vCPUs (Intel Xeon), summing to 61 s.", "r²SCAN+U single point with band energies, 4 runs (20 atoms, spin-polarised): from 19 s (30 k-points, bands at 13 k-points) to 81 s (147 k-points, bands at 88 k-points) on 16 vCPUs (Intel Xeon), summing to 3.5 min.", "r²SCAN+U+SOC single point with band energies (20 atoms, 30 k-points, bands at 13 k-points): 57 s on 16 vCPUs (Intel Xeon).", "Together these used 3.3 vCPU-hours."]}}